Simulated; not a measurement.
{"formula": "Zn3WN4", "space_group": "Pmn2_1", "property": "lattice thermal conductivity", "of": {"temperature_K": 600}, "method": {"name": "the phonons' Boltzmann equation with three-phonon, four-phonon and isotope scattering, and wave-like tunnelling between branches, on forces from r²SCAN", "program": "The DFT code, phono3py 4.13 and FourPhonon 1.3, with our own scripts for the force constants", "known_error": "In our test of r²SCAN near 300 K on 44 crystals that are bonded in three dimensions, it lay typically 13% above single crystals' measured values and 50% above polycrystals', and one in ten was off by a factor of 2."}, "notes": ["The crystal is taken as perfectly ordered, and any mixing of its elements on one kind of site, as in a solid solution, would usually lower the conductivity, and greatly if their masses differ widely.", "The conductivity is a mean over directions, for the perfect lattice as it is at 0 K, whether or not that survives to this temperature.", "The force constants were fitted to the forces in 86 randomly displaced supercells, with Born charges found by perturbation theory with r²SCAN.", "The strongest bonds set the cubic forces' share, which says little of a loosely held atom.", "The carriers' medians are weighted by the heat that each mode carries, and that of the free path needn't be the product of the other two. These medians follow whichever modes still carry the heat, so more scattering can raise them.", "Branches are counted from the lowest at each wavevector.", "The phonons' mesh has 441 wavevectors, and a listed mode's share of the heat is that of all its equivalent wavevectors together. The modes nearest Γ also stand for the longer waves that the mesh misses, so their shares, and those of the lowest frequencies, depend on the mesh. The four-phonon rates are sampled at random, so the lifetime and share of a mode that is scattered mostly that way can be far off.", "Tunnelling between branches is in the conductivity, and is left out of the shares of the heat and of the medians. Tunnelling isn't calculated again for any figure in grains, with one isotope or without four-phonon scattering.", "The grains' walls are taken to scatter every phonon.", "Wavevectors q are in the reciprocal axes of the conventional cell.", "The values leave out spin–orbit coupling.", "The remaining notes are on the crystal's structure and ground state.", "The gap in r²SCAN is typically 20 to 30% too narrow, by our tests."], "structure": {"cell": {"a": 6.514, "b": 5.634, "c": 5.309}, "sites": [["Zn", "2a", 0, 0.1676, 0], ["Zn", "4b", 0.2487, 0.3324, 0.4993], ["W", "2a", 0, 0.83, 0.5], ["N", "2a", 0, 0.1433, 0.6163], ["N", "2a", 0, 0.8292, 0.1498], ["N", "4b", 0.2366, 0.6735, 0.6159]], "relaxed_in": "r²SCAN", "starting_structure": "a calculated one from the Materials Project"}, "values": {"conductivity_W_per_m_K": 16, "conductivity_by_axis_W_per_m_K": {"a": 16, "b": 14, "c": 18}, "isotopically_pure_conductivity_W_per_m_K": 17, "conductivity_in_100_nm_grains_W_per_m_K": 8.7, "lattice_thermal_diffusivity_mm2_per_s": 5.2, "isochoric_heat_capacity_MJ_per_m3_K": 3.12, "heat_carriers": {"median_free_path_nm": 86, "median_speed_km_per_s": 2.8, "median_lifetime_ps": 24, "percent_of_heat_capacity_that_carries_half_the_heat": 0.93}, "frequency_below_which_heat_is_carried_cm-1": {"50%": 63, "90%": 151}, "percent_of_heat_by_frequency_cm-1": {"0 to 40": 22, "40 to 60": 24, "60 to 80": 18, "80 to 100": 14, "100 to 120": 5, "120 to 140": 5, "140 to 160": 6, "160 to 180": 4, "over 180": 4}, "percent_of_heat_by_branch": {"1": 28, "2": 27, "3": 21, "4": 3, "5": 2, "6": 1, "7 to 48": 17}, "modes_that_carry_the_most_heat": [{"branch": 2, "at": "q = (1/7, 1/7, 1/9)", "equivalent_wavevectors": 8, "frequency_cm-1": 41, "speed_km_per_s": 3.2, "lifetime_ps": 81, "percent_of_heat": 2.8}, {"branch": 3, "at": "q = (1/7, 0, 0)", "equivalent_wavevectors": 2, "frequency_cm-1": 43, "speed_km_per_s": 5.7, "lifetime_ps": 75, "percent_of_heat": 2.6}, {"branch": 1, "at": "q = (1/7, 1/7, 1/9)", "equivalent_wavevectors": 8, "frequency_cm-1": 38, "speed_km_per_s": 2.9, "lifetime_ps": 77, "percent_of_heat": 2.2}, {"branch": 3, "at": "q = (1/7, 1/7, 1/9)", "equivalent_wavevectors": 8, "frequency_cm-1": 74, "speed_km_per_s": 5.3, "lifetime_ps": 23, "percent_of_heat": 2.2}, {"branch": 3, "at": "q = (0, 1/7, 0)", "equivalent_wavevectors": 2, "frequency_cm-1": 48, "speed_km_per_s": 5.6, "lifetime_ps": 54, "percent_of_heat": 2.1}, {"branch": 3, "at": "q = (1/7, 0, 1/9)", "equivalent_wavevectors": 4, "frequency_cm-1": 58, "speed_km_per_s": 5.5, "lifetime_ps": 38, "percent_of_heat": 2.1}, {"branch": 2, "at": "q = (0, 1/7, 1/9)", "equivalent_wavevectors": 4, "frequency_cm-1": 37, "speed_km_per_s": 3.5, "lifetime_ps": 86, "percent_of_heat": 2.1}, {"branch": 3, "at": "q = (0, 1/7, 1/9)", "equivalent_wavevectors": 4, "frequency_cm-1": 61, "speed_km_per_s": 5.4, "lifetime_ps": 31, "percent_of_heat": 1.8}], "heat_capacity_weighted_anharmonic_linewidth_percent_of_frequency": 1.5, "cubic_forces_at_classical_thermal_displacements_percent_of_harmonic": 22, "four_phonon_percent_of_heat_carrying_phonons_scattering": 17, "tunnelling_percent_of_conductivity": 2}, "ground_state": {"method": "r²SCAN", "program": "dft", "energy_above_hull_meV_per_atom": 0, "magnetic_order": "none"}, "notes_on_the_results": {"notes": ["The conductivity would be 28% higher without four-phonon scattering, and unchanged in the relaxation-time approximation.", "Our own correction for the longest sound waves, which phono3py's mesh samples poorly, gives 14% of the conductivity.", "A separate calculation of its harmonic spectrum, by frozen waves, found no imaginary mode at its own wavevectors."]}, "run_times": {"this_property": ["Drawing of randomly displaced supercells: 1 s on 4 vCPUs (AMD EPYC).", "r²SCAN single point, 90 runs: from 9 s (48 atoms, 2×2×2 k-mesh) to 1.9 min (64 atoms, 2×2×2 k-mesh) on 4 vCPUs, summing to 47 min.", "r²SCAN DFPT permittivity and Born charges with their ground state (16 atoms, 48 k-points, further k-points of its own for the field's response): 59 s on 4 vCPUs (Intel Xeon Platinum 8259CL).", "phono3py and FourPhonon, phonon Boltzmann transport with three-phonon scattering and randomly sampled four-phonon processes, after a fit of force constants to given forces (16 atoms, 441 three-phonon q-points): 3.8 min on 16 vCPUs (AMD EPYC).", "Together these used 4.2 vCPU-hours."]}}